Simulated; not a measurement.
{"formula": "ThB12", "space_group": "Fm-3m", "property": "plasma frequency and Fermi velocity", "method": {"name": "r²SCAN", "program": "The DFT code and BoltzTraP2 26.3.1", "known_error": "In our tests on 28 metals, its plasma frequencies missed the measured ones by 13% in the median and were mostly too high, most of all in the magnets Fe and FeSn, at 1.7 and 2.6 times the measured."}, "notes": ["BoltzTraP2 interpolated the bands from 165 irreducible k-points. The sums over the Fermi surface are at 300 K, without spin–orbit coupling. The plasma frequency is Drude's, unscreened. All electrons are taken to have one mean free path λ, which isn't calculated. Correlations that make electrons heavier are left out."], "structure": {"cell": {"a": 7.599}, "sites": [["Th", "4a", 0, 0, 0], ["B", "48i", 0.5, 0.1687, 0.1687]], "relaxed_in": "r²SCAN", "starting_structure": "a calculated one from the Materials Project"}, "values": {"plasma_frequency_eV": 5.89, "rms_fermi_velocity_1e5_m_per_s": 9.8, "resistivity_times_mean_free_path_1e-16_ohm_m2": 13.9}, "ground_state": {"method": "r²SCAN", "program": "dft", "energy_above_hull_meV_per_atom": 27, "magnetic_order": "none"}, "notes_on_the_results": {"notes": ["On their own k-mesh, these sums have 0.12 states per eV and atom at the Fermi level."]}, "run_times": {"this_property": ["r²SCAN single point with band energies, 2 runs (13 atoms, 432 k-points): 8 s (bands at 35 k-points) and 9 s (bands at 72 k-points) on 4 vCPUs (AMD EPYC).", "r²SCAN single point with band energies, 3 runs (13 atoms, 432 k-points): from 6 s (bands at 165 k-points) to 7 s (bands at 320 k-points) on 16 vCPUs (AMD EPYC), summing to 20 s.", "BoltzTraP2, band interpolation and Boltzmann transport, 3 runs (13 atoms): from 8 s (2 bands, 35 irreducible k-points) to 10 s (2 bands, 165 irreducible k-points) on 4 vCPUs (AMD EPYC), summing to 26 s.", "Together these used 8.2 vCPU-minutes."]}}